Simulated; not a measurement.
{"formula": "Li3BaMnN3", "space_group": "R-3", "property": "band gap", "method": {"name": "HSE06, without phonons or spin–orbit coupling", "program": "dft", "known_error": "In our tests on 44 magnetic insulators of 3d metals, HSE06 missed the measured gap, mostly an edge of absorption, by 0.7 eV on average, and was usually too wide."}, "notes": ["Whether the gap is direct is judged in the zone of the magnetic cell, which is twice as large as the crystal's primitive cell and folds its bands.", "The remaining notes are on the crystal's structure and ground state.", "r²SCAN can choose the wrong magnetic order, or give one to a crystal that really has none."], "values": {"band_gap_eV": 2.23, "gap_type": "indirect", "least_direct_gap_eV": 2.28}, "structure": {"cell": {"a": 5.95, "c": 19.782}, "sites": [["Li", "18f", 0.0288, 0.3948, 0.3675], ["Ba", "6c", 0, 0, 0.1607], ["Mn", "6c", 0, 0, 0.4288], ["N", "18f", 0.0063, 0.2882, 0.5946]], "relaxed_in": "r²SCAN", "starting_structure": "a calculated one, made by putting other elements into a structure from the Materials Project or the Crystallography Open Database and relaxing it with the learned potential PET-OMat"}, "ground_state": {"method": "r²SCAN", "program": "dft", "energy_above_hull_meV_per_atom": 25, "band_gap_eV": 1.07, "magnetic_order": "antiferromagnetic"}, "run_times": {"this_property": ["HSE06 single point with band energies (32 atoms, 25 k-points, bands at 5 k-points, spin-polarised): 60 s on 16 vCPUs (Intel Xeon 6975P-C)."]}}